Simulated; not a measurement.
{"formula": "Ba2CaUO6", "space_group": "P2_1/c", "property": "large polarons", "method": {"name": "r²SCAN, by Fröhlich's model and Feynman's solution of it, from the band masses, the Born charges and the vibrations at Γ", "program": "dft", "known_error": "In our tests on six simple semiconductors and halides, the electrons' coupling lay within 20% of the value that follows from measurements in five (listed by Devreese, arXiv:cond-mat/0004497) and was half of it in CuCl (whose measured phonon we took from memory), and holes, edges of d or f bands and compounds of Pb, Bi or Po weren't tested."}, "notes": ["Spin–orbit coupling is left out. Where an edge is made of the levels of U, other than s levels, it can change that carrier's mass severalfold, and the other values change with the mass.", "Masses are in electron masses, at the polar phonons' energy from each band edge, and α is the Fröhlich coupling. The model leaves out short-range forces, which can trap a carrier whatever its α.", "Here k is in the reciprocal vectors of the cell that is given.", "The remaining notes are on the crystal's structure and ground state.", "Where empty 5f levels set the gap, that in r²SCAN can be far narrower than a hybrid functional's, and we haven't tested it against measurement.", "With spin–orbit coupling a gap in r²SCAN is usually too narrow, so it needn't be nearer the real one than the gap without."], "caution": "Some of these results are doubtful; see the notes after them.", "values": {"electron_frohlich_coupling": null, "electron_polaron_binding_meV": null, "electron_polaron_mass_m_e": null, "hole_frohlich_coupling": null, "hole_polaron_binding_meV": null, "hole_polaron_mass_m_e": null, "mean_longitudinal_polar_phonon_meV": 51}, "structure": {"cell": {"a": 6.17, "b": 6.131, "c": 10.623, "beta": 125.37}, "sites": [["Ba", "4e", 0.2552, 0.0179, 0.7496], ["Ca", "2a", 0, 0, 0], ["U", "2d", 0.5, 0, 0.5], ["O", "4e", 0.1937, 0.012, 0.2649], ["O", "4e", 0.2792, 0.7141, 0.0367], ["O", "4e", 0.3271, 0.2402, 0.0396]], "relaxed_in": "r²SCAN", "starting_structure": "a calculated one from the Materials Project"}, "ground_state": {"method": "r²SCAN", "program": "dft", "energy_above_hull_meV_per_atom": 0, "magnetic_order": "none"}, "notes_on_the_results": {"notes": ["ε∞ is 3.97 and ε₀ is 16.4, and 1/ε∞ − 1/ε₀, as a mean over directions, is 0.191. The longitudinal polar modes that screen most lie between 17 and 81 meV. One mean stands for them only roughly.", "Electrons, at the zone-boundary point k = (0.5, 0, 0): their bands are flat in some direction, so they have no mass, and the model doesn't apply.", "Holes, at Γ: the conductivity mass is 2.3, and α uses ⟨√m⟩² = 3.6. Summed over the polar modes, α is 6.17, and with a mean phonon of 51 meV the length √(ħ/2mω) is 4.6 Å. The polaron is bound by 352 meV, and its mass is 130. With the band's anisotropy, the coupling is taken to add to the polaron's mass as α = 8.80 would in a round band. By direction and band, the masses run from about 0.94 to 10 or more, so one mass stands for them only roughly. The polaron's binding and mass are unsure, since so strongly coupled a carrier may well trap itself and hop, which a large polaron's model doesn't describe. None of these numbers for the holes counts as a value, since in r²SCAN another valley at a point near k = (0.5, 0.5, −0.49), or a flat stretch of the band, lies within 0.05 eV of their edge, and the model leaves that out."]}, "run_times": {"this_property": ["r²SCAN DFPT Γ-point phonons, permittivity and Born charges with their ground state (20 atoms, 54 k-points, 96-point k-mesh for the field's response in a reduced basis): 15 min on 16 vCPUs (AMD EPYC).", "r²SCAN single point with band energies, 2 runs (20 atoms, 36 k-points, bands at 105 k-points): 12 to 17 s each on 16 vCPUs (AMD EPYC).", "r²SCAN single point with band energies, 4 runs (20 atoms, 36 k-points): from 13 s to 16 s (both of those: bands at 15 k-points) on 4 vCPUs (AMD EPYC), summing to 59 s.", "Together these used 4.2 vCPU-hours."]}}